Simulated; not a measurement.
{"formula": "Mg4Ag2Ga3", "space_group": "C2/m", "property": "optical response and colour of a metal", "method": {"name": "r²SCAN", "program": "dft", "known_error": "In our tests on 21 metals, its reflectance near 633 nm missed the measured one by 4 percentage points in the median, but by 19 to 28 in copper, TiN and AuAl₂, and in an earlier test by 38 in VN."}, "notes": ["The spectrum is that of independent particles, without local fields or spin–orbit coupling. The free electrons' damping isn't calculated, but taken as 0.1 eV. The transitions between bands are smeared by 0.1 eV, and their lifetimes, which would smooth peaks and dips, are left out.", "A reflectance is a flat surface's at normal incidence, and the colour is that of its mirror reflection in daylight. They and ε are means over polarisations. The film is free-standing and has that mean ε, and the sunlight is AM1.5G. The sphere is far smaller than the wavelength, and a value for a range is a mean over photon energy. The dip is the lowest clear local minimum from 390 to 750 nm, and its place is only rough.", "r²SCAN puts the filled d bands of Ag too high, so any transitions from them begin too low, in a true metal by some tenths of an eV.", "The lowest plasmon is taken as the first energy at which ε₁ rises through zero with an ε₂ under 2, or under 5 if that zero is sharp. The strongest peak of energy loss can lie far higher. Over 8 eV ε₁ often grazes zero, so the plasmon can be many eV wide, and another zero could have counted. Its energy hasn't been tested against measurement."], "structure": {"cell": {"a": 9.013, "b": 4.336, "c": 8.651, "beta": 103.7}, "sites": [["Mg", "4i", 0.0255, 0, 0.3301], ["Mg", "4i", 0.3444, 0, 0.104], ["Ag", "4i", 0.3036, 0, 0.7591], ["Ga", "2a", 0, 0, 0], ["Ga", "4i", 0.35, 0, 0.4438]], "relaxed_in": "r²SCAN", "starting_structure": "a calculated one from the Alexandria database"}, "values": {"unscreened_plasma_energy_of_free_electrons_eV": 6.32, "least_unscreened_plasma_energy_over_polarisations_eV": 5.71, "polarisation_of_plasmon_and_onset": "in the direction in which the crystal conducts best", "lowest_plasmon_eV": 12.49, "interband_onset_eV": null, "reflectance_percent": {"450 nm": 80, "550 nm": 80, "633 nm": 77, "650 nm": 76}, "permittivity_at_633_nm": {"ε1": -24, "ε2": 31}, "dip_in_reflectance": {"wavelength_nm": 700, "reflectance_percent": 75}, "interband_ε2": {"0.5 eV": 146, "0.75 eV": 84, "1 eV": 56, "1.25 eV": 41, "1.5 eV": 33, "2 eV": 29, "3 eV": 8.3, "5 eV": 2.1}, "plasmonic_quality_−ε1/ε2_at_633_nm": 0.77, "colour_CIELAB": {"L*": 91, "a*": -1, "b*": -1, "C*": 1}, "sunlight_absorbed_by_an_opaque_piece_percent": 20, "daylight_through_a_10_nm_film_percent": 13, "width_of_hyperbolic_range_eV": 0.0, "absorption_of_a_small_sphere_in_water_um2_per_um3": {"400 to 700 nm": 7.6, "700 to 1350 nm": 2.4}, "mean_interband_ε2_from_800_to_2500_nm": 65}, "ground_state": {"method": "r²SCAN", "program": "dft", "energy_above_hull_meV_per_atom": 78, "magnetic_order": "none"}, "notes_on_the_results": {"notes": ["The free electrons' plasma energy is 6.32 eV (6.7 at 26° from a, 6.5 along b and 5.7 at 40° from c). The plasmon is given for light polarised in the direction in which the crystal conducts best. With the transitions between bands, the lowest plasmon lies at 12.49 eV, where that polarisation's ε₁ rises through zero and ε₂, with the free electrons' part, is 0.58.", "For light polarised in the direction in which the crystal conducts best, the ε₂ of the transitions between bands is already over 1 at 0.3 eV, the lowest energy that is looked at, so no onset is given. A clear window, in which it stays under 1 just above the plasmon, is looked for only where the plasmon lies under 5 eV.", "At 633 nm, by axis, ε is −32 + 28i perpendicular to the bc plane, −25 + 34i along c and −16 + 32i along b. Depending on the polarisation, the reflectance runs from 71 to 83%, a contrast of 12 points.", "The absorption of a small sphere of it in water has no strong, clear peak between 0.5 and 5 eV, but rises to 174 μm² per μm³ by 5 eV. The sphere's plasmon needs ε₁ near −3.5 and a small ε₂."]}, "run_times": {"this_property": ["r²SCAN single point with independent-particle optics (9 atoms, 384 k-points, 192-point k-mesh for the optics, 109 bands, k·p interpolation between the k-points): 98 s on 4 vCPUs (AMD EPYC)."]}}